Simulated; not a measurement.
{"formula": "C10H14ClNO3", "space_group": "P2_1", "property": "spin–orbit splittings at the band edges", "method": {"name": "r²SCAN with spin–orbit coupling", "program": "dft", "known_error": "In our tests on 11 semiconductors with no atom heavier than tellurium, r²SCAN's split-off energies were typically 5% under the measured ones (in Carrier and Wei, arXiv:cond-mat/0403409), while its gaps are usually too narrow, and its spin splittings have had only one test against measurement (Sakano et al., arXiv:1205.3005)."}, "notes": ["The bands, and so the gap, were made self-consistent with spin–orbit coupling, with no atom moved.", "Coordinates of k are in the reciprocal axes of the conventional cell.", "The remaining notes are on the crystal's structure and ground state.", "In a crystal of molecules, the gap in r²SCAN+rVV10 was typically 35 to 45% narrower than by G₀W₀ in our tests."], "caution": "The crystal's structure or ground state is in some doubt; see the notes after the results.", "structure": {"cell": {"a": 9.515, "b": 5.388, "c": 11.245, "beta": 110.67}, "sites": [["C", "2a", 0.0429, -0.0144, 0.1398], ["C", "2a", 0.1903, 0.6552, 0.8719], ["C", "2a", 0.1568, 0.6245, 0.5703], ["C", "2a", 0.1782, 0.5, 0.47], ["C", "2a", 0.2013, 0.9993, 0.7171], ["C", "2a", 0.2289, 0.8501, 0.6145], ["C", "2a", 0.2654, 0.8906, 0.8511], ["C", "2a", 0.2707, 0.6012, 0.4098], ["C", "2a", 0.3254, 0.9433, 0.5563], ["C", "2a", 0.3463, 0.8233, 0.4547], ["H", "2a", 0.0044, 0.9384, 0.039], ["H", "2a", 0.0306, 0.8256, 0.1947], ["H", "2a", 0.0801, 0.5451, 0.6123], ["H", "2a", 0.0812, 0.027, 0.696], ["H", "2a", 0.1227, 0.3249, 0.4361], ["H", "2a", 0.1584, 0.05, 0.1736], ["H", "2a", 0.2517, 0.0287, 0.9174], ["H", "2a", 0.2515, 0.1827, 0.7215], ["H", "2a", 0.3373, 0.5819, 0.2685], ["H", "2a", 0.3824, 0.118, 0.5892], ["H", "2a", 0.4525, 0.6825, 0.8475], ["H", "2a", 0.4731, 0.8232, 0.9861], ["H", "2a", 0.4182, 0.9046, 0.4088], ["H", "2a", 0.481, 0.9935, 0.8635], ["O", "2a", 0.044, 0.6921, 0.8412], ["O", "2a", 0.2557, 0.4629, 0.9127], ["O", "2a", 0.2813, 0.4789, 0.3081], ["N", "2a", 0.4288, 0.8424, 0.8884], ["Cl", "2a", 0.4361, 0.8396, 0.1711]], "relaxed_in": "r²SCAN+rVV10", "starting_structure": "a measured one from the Crystallography Open Database"}, "values": {"r²SCAN_gap_without_the_coupling_eV": 3.84, "r²SCAN_gap_with_the_coupling_eV": 3.84, "valence_top_at": "near k = (0, 0.42, 0.5)", "conduction_bottom_at": "near k = (0, 0.38, 0)", "valence_spin_splitting_meV": 0, "conduction_spin_splitting_meV": 0}, "ground_state": {"method": "r²SCAN+rVV10", "program": "dft", "energy_above_hull_meV_per_atom": 168, "magnetic_order": "none"}, "notes_on_the_results": {"notes": ["Without the coupling, neither edge is a threefold level that lies clear of the other bands, so no split-off energy is given.", "Spins at the valence edge: the band's two branches lie within 1 meV of each other. The edge lies 0.097 Å⁻¹ from the zone-boundary point k = (0, 0.5, 0.5), where time reversal makes them meet, and 8.6 meV higher than the band there. That is more than the splitting, so the edge has been moved by something else, and no linear coefficient describes it.", "Spins at the conduction edge: the band's two branches lie within 1 meV of each other. The edge lies 0.146 Å⁻¹ from the zone-boundary point k = (0, 0.5, 0), where time reversal makes them meet, and 20 meV lower than the band there. That is more than the splitting, so the edge has been moved by something else, and no linear coefficient describes it.", "The remaining notes are on the crystal's structure and ground state.", "The crystal's relaxation moved far from the starting structure.", "Its volume ends 6% smaller than in the measured structure from which it began. The calculation leaves out thermal and zero-point expansion."]}, "run_times": {"this_property": ["r²SCAN single point, 2 runs (58 atoms): 15 s (80 k-points) and 17 s (24 k-points) on 16 vCPUs.", "r²SCAN single point with band energies, 3 runs (58 atoms, 24 k-points): from 18 s (bands at 15 k-points) to 46 s (bands at 61 k-points) on 16 vCPUs (Intel Xeon), summing to 1.7 min.", "r²SCAN+SOC single point with band energies (58 atoms, 24 k-points, with a search for the band edges over many further k-points): 3.8 min on 16 vCPUs (Intel Xeon).", "Together these used 95 vCPU-minutes."]}}